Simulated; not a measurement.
{"material": "amorphous SiO₂/largely crystalline HfO₂ with an oxide layer of 75% Th and 25% Ba", "family": "dipole layers between amorphous silica and largely crystalline hafnia", "design": {"dopant": "Th", "codopant": "Ba", "share": 25}, "added_cations_1e14_per_cm2": {"Ba": 1.81, "Th": 5.44}, "method": "Learned potentials made this structure. NEP89 quenched the two films, and PET-MAD relaxed them, and then, with every mass set to 25 u, melted the middle of the stack at 5000 K, held it at 3200 K for 4.5 ps, cooled it to 1400 K in 9 ps and then to 100 K, and relaxed it. r²SCAN at 500 eV (PAW, Γ point, dipole correction) then relaxed it for up to 12 steps, towards 0.12 eV/Å. Atoms tagged 0 stayed where the potentials put them, and those tagged 2 moved as one body. The undoped stacks' and crystalline oxides' values were calculated beforehand in the DFT code, with the same PAW files. A threshold shift is the vacuum step of a blank, which is the same stack with a layer of HfO₂, less this stack's.", "check_against_measurements": "This method missed its check: for six elements, differences between mean shifts were 0.32 V off, where 0.25 was allowed and predicting no change gives 0.44. That supports a large change's direction, and not its size. The other quantities are unchecked. No measured shift was compared for Ba. No measured shift was compared for Th.", "limits": "There is no silicon channel, gate metal or fixed charge, and the layer was put at the interface by hand. The potentials have no explicit long-range electrostatics. PET-MAD's energies favour large dipoles more than r²SCAN's do, so it probably exaggerates differences between layers. The slab's free faces can set its gap. The melt's height is fixed by an assumed volume for each oxide, which the added thickness mostly repeats.", "note": "This is one small glass. Its step scatters from glass to glass by 0.6 to 1.2 V, depending on the layer, so only the mean of many is a prediction. A state's shares are as the DFT code divides it among the atoms, and another division would give other shares.", "zero_of_the_shifts": "The blank only adds HfO₂ to HfO₂, which should shift nothing, yet its vacuum step lies 0.26 ± 0.05 V from that of the stack with no layer, for an unknown cause. So the zero of these shifts is unsure by about that much, and those from the blank were mostly more negative than the measured ones.", "threshold_shift_of_all_cells_V": {"mean": -0.793, "standard_error": 0.072, "cells": 128, "mean_from_the_stack_with_no_layer": -0.529}, "r2SCAN": {"vacuum_step_hafnia_less_silica_eV": -0.142, "slab_gap_eV": 4.183, "highest_filled_state_shares": {"O": 0.94, "Si": 0.0, "Hf": 0.05, "Ba": 0.0, "Th": 0.01}, "lowest_empty_state_shares": {"O": 0.7, "Si": 0.18, "Hf": 0.02, "Ba": 0.02, "Th": 0.08}, "threshold_shift_V": -1.554, "largest_force_left_eV_per_angstrom": 0.053, "dopants": {"Ba": {"effective_coordination_number": 6.88, "oxygen_bond_angstrom": 2.836, "share_of_its_oxygens_on_Si": 0.47, "share_of_its_oxygens_on_Hf": 0.4}, "Th": {"effective_coordination_number": 5.86, "oxygen_bond_angstrom": 2.335, "share_of_its_oxygens_on_Si": 0.36, "share_of_its_oxygens_on_Hf": 0.57}}, "Si_O_Si_bridges": 42, "oxygens_on_one_Si": 12, "O_O_bonds": 0}, "structure_from_the_learned_potentials": {"cell_angstrom": [10.5, 10.5, 30.0], "elements": "O O O O O Si Si O O O O O O O Si O O Si O O O Si Si Si Si O O Si O O O Si O Si O O O O O O O Si O O O Si O Si O O Si Si O O Si O Si O O Si Si O O O Si O Si O O Si O Si O O O O Hf Hf O Hf Hf O O O O O O O O Hf O O Hf Hf O Hf O Hf Hf O O O Hf O Hf Hf O Hf O Hf O O O O Hf O Hf Hf O Hf O Hf O Hf O O O O O O O O O O O O O O O Hf Hf Hf O O Ba O O Th O O Th O O Th O O O Th O O Ba Th Th O O O", "tags": "0001000011000001111000010111010011111001001001101011111011010011100111102112122122111112222121222111112112221121221212221112111222121122212121121111111111111111111111", "positions_angstrom": [[8.595, 2.858, 5.371], [7.49, 2.323, 7.682], [4.572, 2.184, 7.966], [1.273, 3.495, 16.326], [8.938, 7.068, 8.623], [7.246, 3.088, 6.273], [4.482, 1.883, 6.377], [7.182, 4.684, 6.555], [7.597, 4.029, 12.222], [4.974, 0.263, 9.667], [0.291, 10.341, 8.036], [3.583, 8.041, 5.92], [9.866, 8.601, 6.33], [5.073, 6.066, 6.484], [10.054, 2.414, 5.974], [10.236, 4.25, 11.625], [4.99, 3.984, 12.578], [4.468, 1.839, 9.512], [2.946, 1.788, 10.099], [5.875, 2.416, 5.693], [7.478, 7.368, 6.521], [3.532, 6.531, 6.524], [8.811, 2.454, 8.604], [2.536, 0.726, 11.29], [6.568, 6.095, 7.058], [8.61, 3.503, 9.822], [1.574, 0.93, 15.771], [4.78, 4.393, 10.995], [2.935, 6.519, 8.044], [3.439, 4.785, 10.112], [10.207, 0.818, 5.636], [3.209, 9.513, 6.507], [7.358, 7.744, 10.667], [0.017, 1.37, 12.896], [3.481, 0.947, 12.556], [9.568, 2.152, 15.984], [9.018, 1.12, 9.509], [2.65, 5.409, 5.71], [6.499, 6.269, 8.679], [6.556, 1.969, 13.657], [4.184, 0.282, 6.132], [2.167, 3.931, 6.251], [1.077, 5.757, 9.859], [8.343, 9.506, 8.148], [10.048, 2.59, 7.584], [8.931, 7.662, 10.159], [5.316, 3.003, 10.27], [9.527, 10.202, 9.046], [5.603, 5.822, 11.005], [0.786, 3.398, 5.548], [6.026, 7.022, 10.012], [0.641, 2.256, 15.496], [9.683, 9.112, 10.246], [2.83, 9.716, 10.67], [0.425, 5.691, 11.371], [2.064, 4.099, 7.885], [3.952, 9.454, 9.523], [3.422, 6.17, 14.975], [1.741, 9.798, 5.912], [8.88, 3.402, 11.446], [8.673, 8.107, 7.354], [3.147, 9.31, 8.11], [0.992, 0.927, 11.673], [4.875, 8.143, 9.813], [3.428, 7.772, 14.726], [3.262, 2.797, 5.846], [2.335, 5.307, 8.956], [9.625, 6.725, 11.27], [6.746, 4.468, 14.641], [6.427, 3.553, 13.338], [9.189, 1.971, 12.16], [0.245, 10.005, 6.446], [3.939, 2.73, 24.562], [9.976, 4.574, 18.705], [10.269, 0.84, 18.967], [1.498, 2.73, 24.622], [8.913, 0.983, 20.494], [2.647, 4.479, 24.197], [9.147, 7.979, 22.608], [6.389, 2.735, 19.006], [0.059, 6.228, 23.098], [9.188, 9.734, 24.558], [1.507, 9.374, 17.307], [10.273, 6.248, 20.818], [1.982, 7.752, 19.52], [7.75, 2.777, 20.599], [2.493, 9.877, 20.766], [9.187, 2.734, 24.561], [6.746, 2.731, 24.615], [2.646, 0.979, 24.196], [6.427, 0.982, 22.797], [7.219, 7.926, 19.064], [7.893, 4.481, 24.189], [8.73, 4.564, 20.44], [1.498, 9.728, 24.621], [0.06, 2.731, 23.092], [9.15, 0.987, 22.604], [3.684, 8.178, 20.506], [3.701, 1.037, 20.486], [4.75, 3.986, 18.724], [4.483, 6.292, 20.702], [7.761, 9.719, 20.801], [2.646, 7.978, 24.198], [5.063, 9.782, 20.984], [0.729, 6.299, 18.871], [5.309, 6.232, 23.088], [6.423, 4.482, 22.798], [7.894, 7.98, 24.19], [0.671, 2.555, 13.873], [0.668, 9.617, 15.478], [3.899, 0.982, 22.61], [7.439, 4.468, 18.671], [6.747, 6.232, 24.614], [3.94, 9.734, 24.568], [8.692, 7.85, 20.604], [3.898, 7.985, 22.611], [1.028, 9.71, 19.315], [7.896, 0.982, 24.188], [1.175, 0.98, 22.806], [0.062, 9.729, 23.091], [2.388, 0.858, 18.793], [3.809, 4.36, 20.416], [2.551, 2.705, 20.617], [5.309, 2.731, 23.089], [7.595, 6.582, 16.442], [7.699, 6.165, 20.919], [10.273, 2.76, 20.873], [1.173, 4.482, 22.811], [1.5, 6.229, 24.629], [3.942, 6.232, 24.565], [5.094, 2.683, 20.924], [6.748, 9.732, 24.616], [4.99, 0.939, 18.837], [10.278, 9.674, 20.958], [9.144, 4.487, 22.606], [3.896, 4.485, 22.608], [9.188, 6.23, 24.57], [9.824, 8.035, 18.808], [1.175, 7.975, 22.809], [6.357, 9.799, 19.31], [5.308, 9.732, 23.092], [8.3, 8.142, 17.361], [6.921, 2.544, 16.934], [6.425, 7.982, 22.799], [7.67, 6.808, 13.618], [6.858, 9.58, 17.193], [2.17, 4.926, 19.279], [5.292, 10.411, 13.279], [10.218, 0.141, 13.9], [0.69, 6.413, 16.896], [1.235, 5.503, 14.913], [7.537, 0.931, 18.966], [9.537, 5.288, 14.824], [3.725, 10.356, 17.073], [5.077, 0.522, 15.425], [7.153, 9.648, 14.098], [1.8, 8.186, 14.629], [7.583, 0.696, 15.711], [9.316, 9.362, 16.123], [4.021, 8.393, 16.102], [5.068, 6.332, 17.533], [8.337, 4.326, 16.496], [1.037, 2.813, 18.942], [4.534, 8.74, 18.74], [4.31, 8.376, 13.517], [1.313, 6.009, 12.635]]}, "structure_after_r2SCAN": {"cell_angstrom": [10.5, 10.5, 30.0], "elements": "O O O O O Si Si O O O O O O O Si O O Si O O O Si Si Si Si O O Si O O O Si O Si O O O O O O O Si O O O Si O Si O O Si Si O O Si O Si O O Si Si O O O Si O Si O O Si O Si O O O O Hf Hf O Hf Hf O O O O O O O O Hf O O Hf Hf O Hf O Hf Hf O O O Hf O Hf Hf O Hf O Hf O O O O Hf O Hf Hf O Hf O Hf O Hf O O O O O O O O O O O O O O O Hf Hf Hf O O Ba O O Th O O Th O O Th O O O Th O O Ba Th Th O O O", "tags": "0001000011000001111000010111010011111001001001101011111011010011100111102112122122111112222121222111112112221121221212221112111222121122212121121111111111111111111111", "positions_angstrom": [[8.595, 2.858, 5.371], [7.49, 2.323, 7.682], [4.572, 2.184, 7.966], [1.225, 3.533, 16.066], [8.938, 7.068, 8.623], [7.246, 3.088, 6.273], [4.482, 1.883, 6.377], [7.182, 4.684, 6.555], [7.513, 4.12, 12.106], [4.958, 0.281, 9.709], [0.291, 10.341, 8.036], [3.583, 8.041, 5.92], [9.866, 8.601, 6.33], [5.073, 6.066, 6.484], [10.054, 2.414, 5.974], [10.196, 4.274, 11.557], [4.9, 4.014, 12.54], [4.451, 1.858, 9.512], [2.92, 1.806, 10.034], [5.875, 2.416, 5.693], [7.478, 7.368, 6.521], [3.532, 6.531, 6.524], [8.811, 2.454, 8.604], [2.429, 0.758, 11.209], [6.568, 6.095, 7.058], [8.573, 3.546, 9.759], [1.513, 0.957, 15.536], [4.74, 4.425, 10.974], [2.935, 6.519, 8.044], [3.4, 4.797, 10.108], [10.207, 0.818, 5.636], [3.209, 9.513, 6.507], [7.335, 7.779, 10.627], [-0.051, 1.4, 12.682], [3.268, 0.98, 12.54], [9.531, 2.196, 15.702], [8.998, 1.117, 9.494], [2.65, 5.409, 5.71], [6.499, 6.269, 8.679], [6.52, 2.037, 13.477], [4.184, 0.282, 6.132], [2.167, 3.931, 6.251], [1.019, 5.758, 9.76], [8.343, 9.506, 8.148], [10.048, 2.59, 7.584], [8.915, 7.678, 10.149], [5.291, 3.035, 10.251], [9.527, 10.202, 9.046], [5.561, 5.853, 10.979], [0.786, 3.398, 5.548], [6.007, 7.041, 9.994], [0.605, 2.285, 15.237], [9.679, 9.119, 10.243], [2.78, 9.739, 10.632], [0.395, 5.701, 11.28], [2.064, 4.099, 7.885], [3.929, 9.471, 9.53], [3.407, 6.222, 14.742], [1.741, 9.798, 5.912], [8.813, 3.477, 11.385], [8.673, 8.107, 7.354], [3.147, 9.31, 8.11], [0.85, 0.982, 11.389], [4.864, 8.168, 9.788], [3.419, 7.817, 14.444], [3.262, 2.797, 5.846], [2.335, 5.307, 8.956], [9.594, 6.73, 11.244], [6.675, 4.553, 14.517], [6.367, 3.624, 13.242], [9.081, 2.025, 12.057], [0.245, 10.005, 6.446], [3.859, 2.829, 24.257], [9.895, 4.643, 18.399], [10.193, 0.93, 18.666], [1.417, 2.828, 24.317], [8.835, 1.07, 20.198], [2.567, 4.578, 23.892], [9.067, 8.077, 22.303], [6.312, 2.821, 18.707], [-0.022, 6.327, 22.793], [9.108, 9.833, 24.253], [1.468, 9.407, 17.041], [10.182, 6.332, 20.519], [1.891, 7.832, 19.264], [7.66, 2.863, 20.308], [2.419, 9.966, 20.484], [9.107, 2.832, 24.256], [6.666, 2.83, 24.31], [2.566, 1.077, 23.891], [6.347, 1.08, 22.492], [7.124, 8.001, 18.79], [7.813, 4.579, 23.884], [8.642, 4.645, 20.156], [1.417, 9.826, 24.316], [-0.02, 2.829, 22.787], [9.069, 1.086, 22.299], [3.607, 8.268, 20.207], [3.625, 1.13, 20.189], [4.652, 4.048, 18.412], [4.396, 6.378, 20.382], [7.682, 9.805, 20.517], [2.566, 8.076, 23.893], [4.985, 9.881, 20.681], [0.649, 6.388, 18.605], [5.228, 6.33, 22.783], [6.342, 4.58, 22.493], [7.813, 8.079, 23.885], [0.666, 2.567, 13.616], [0.624, 9.626, 15.233], [3.819, 1.08, 22.305], [7.34, 4.574, 18.393], [6.666, 6.33, 24.309], [3.86, 9.832, 24.263], [8.599, 7.931, 20.319], [3.818, 8.084, 22.306], [0.965, 9.798, 19.039], [7.816, 1.08, 23.883], [1.095, 1.079, 22.501], [-0.018, 9.827, 22.786], [2.315, 0.943, 18.501], [3.727, 4.445, 20.109], [2.472, 2.797, 20.318], [5.229, 2.829, 22.784], [7.554, 6.656, 16.19], [7.615, 6.246, 20.637], [10.185, 2.854, 20.566], [1.093, 4.58, 22.506], [1.419, 6.327, 24.324], [3.862, 6.33, 24.26], [5.016, 2.774, 20.616], [6.667, 9.83, 24.311], [4.92, 1.03, 18.524], [10.201, 9.775, 20.66], [9.064, 4.586, 22.3], [3.815, 4.584, 22.303], [9.108, 6.329, 24.264], [9.746, 8.122, 18.527], [1.095, 8.074, 22.504], [6.289, 9.883, 19.029], [5.228, 9.83, 22.787], [8.23, 8.222, 17.104], [6.916, 2.622, 16.662], [6.344, 8.081, 22.494], [7.557, 6.897, 13.505], [6.802, 9.655, 16.915], [2.084, 5.01, 18.98], [5.223, 10.47, 13.007], [10.206, 0.144, 13.646], [0.607, 6.5, 16.629], [1.21, 5.56, 14.702], [7.462, 1.01, 18.685], [9.507, 5.339, 14.558], [3.675, 10.424, 16.792], [5.034, 0.556, 15.127], [7.086, 9.728, 13.8], [1.795, 8.25, 14.352], [7.518, 0.754, 15.441], [9.26, 9.366, 15.821], [4.012, 8.474, 15.802], [5.045, 6.404, 17.294], [8.333, 4.412, 16.279], [0.962, 2.887, 18.648], [4.443, 8.832, 18.445], [4.31, 8.388, 13.219], [1.381, 6.03, 12.454]]}, "run_times": ["melt and quench of 2 cells with the learned potential PET-MAD, 64 runs (166 atoms): 2,287 to 4,981 s each on 4 vCPUs (AMD EPYC, Intel Xeon).", "r²SCAN relaxation, 128 runs (166 atoms): 161 to 1,592 s each on 16 vCPUs (AMD EPYC, Intel Xeon).", "HSE06 single point, 4 runs (166 atoms): 442 to 631 s each on 16 vCPUs (AMD EPYC)."]}